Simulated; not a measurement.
{"formula": "RbNaBeBr4", "space_group": "P2_1/m", "property": "refractive index and optical absorption", "method": {"name": "r²SCAN+rVV10 by independent particles, moved to HSE06's gap, without excitons, local fields, phonons or spin–orbit coupling", "program": "dft", "known_error": "In our tests on 54 crystals with direct gaps over 1.2 eV, it missed the refractive index measured below the gap by 3% on average, while Abbe numbers were about a quarter too high, and absorption near the edge was often only half the measured."}, "notes": ["The onsets rest on HSE06's gap, which is too narrow in such halides, and leave out excitons, which lower a real edge and so take back part of that error. In our tests on five, that gap lay from 1.5 eV under the measured edge of absorption to 0.3 above it.", "The remaining notes are on the crystal's structure and ground state.", "The gap of a halide in r²SCAN+rVV10 is typically 25 to 35% too narrow, by our tests."], "caution": "Some of these results are doubtful; see the notes after them.", "structure": {"cell": {"a": 6.629, "b": 7.158, "c": 9.029, "beta": 109.28}, "sites": [["Rb", "2e", 0.2305, 0.25, 0.43], ["Na", "2e", 0.2765, 0.25, 0.95], ["Be", "2e", 0.7033, 0.25, 0.8159], ["Br", "2e", 0.8855, 0.25, 0.651], ["Br", "2e", 0.9118, 0.25, 0.0577], ["Br", "4f", 0.5076, 0.505, 0.2275]], "relaxed_in": "r²SCAN+rVV10", "starting_structure": "a calculated one from the Alexandria database"}, "values": {"refractive_index_at_long_wavelengths": 1.72, "electronic_permittivity": 2.97, "refractive_index_at_589_nm": 1.75, "birefringence_at_long_wavelengths": 0.008, "birefringence_at_589_nm": 0.009, "abbe_number": 40, "onset_of_direct_absorption_at_1_per_μm_eV": 5.75, "onset_above_band_gap_eV": 0.19, "onset_of_direct_absorption_at_10_per_μm_eV": 6.78, "direct_absorption_at_589_nm_per_μm": 0, "efficiency_of_an_ideal_solar_cell_0.5_μm_thick_by_direct_absorption_percent": 0.0}, "ground_state": {"method": "r²SCAN+rVV10", "program": "dft", "energy_above_hull_meV_per_atom": 6, "magnetic_order": "none"}, "notes_on_the_results": {"notes": ["Every transition is moved up by 0.55 eV, which makes the least direct gap 5.56 eV, as in HSE06. That is also its band gap.", "The transition across r²SCAN+rVV10's least direct gap, at Γ, is allowed: its Kane energy 2|p|²/m is 2.06 eV, as a mean over polarisations.", "Some polarisation reaches 1 per μm at 5.59 eV, and at 6.12 eV all of them do, a spread of 0.53 eV. The first polarisation lies along b and the last perpendicular to the ab plane, 90° apart.", "Up to 13 eV, the mean ε₂, smoothed by 0.1 eV, has a peak of 5.6 at 9.8 eV.", "Spin–orbit coupling, which is left out, narrows the band gap by 0.07 eV, and may move the onsets by as much."]}, "run_times": {"this_property": ["HSE06 single point with band energies (14 atoms, 18 k-points, bands at 6 k-points): 9 s on 16 vCPUs (AMD EPYC).", "r²SCAN+rVV10 single point with independent-particle optics (14 atoms, 54 k-points, 120 bands, k·p interpolation between the k-points): 1.7 min on 4 vCPUs (Intel Xeon).", "r²SCAN+rVV10 single point with independent-particle optics (14 atoms, 54 k-points, 1 k-point for the optics, 40 empty bands): 41 s on 4 vCPUs (Intel Xeon).", "Together these used 12 vCPU-minutes."]}}